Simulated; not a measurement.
{"formula": "V6GaSi", "space_group": "Amm2", "property": "orbital make-up of the electronic states", "method": {"name": "r²SCAN, with Löwdin's projections of the states", "program": "our DFT code", "known_error": "In our tests on 61 crystals, our DFT code and VASP agreed within 0.05 eV on a centre and 1 point on a share nine times in ten, but another choice of orbitals often changes a share by 10 to 60% of itself, and typically moves a centre by 0.1 eV, or by 0.3 for an early metal's d and 0.7 for a metal's p."}, "notes": ["Our DFT code projects the states on free atoms' orbitals, made orthogonal by Löwdin's method, and our own script averages over energy, so counts and shares are approximate.", "A shell's centre is the mean energy of the middle 80% of its filled states, over all its element's atoms, and its marks are the means around their 10% and 90% points. Its count includes its share of the bonds, so a formally empty shell has one too.", "Energies are from the Fermi level, and states are counted down to −17 eV. A shell may have gaps between its marks, so its centre is a mean and needn't be a level. Weight in a distant band can pull a mark far out, and the centre too.", "Densities of states are of both spins, and are converged to about 5%, except beside narrow peaks and in dips. Those at the Fermi level are averaged over about 0.1 eV, so beside a steep edge they take in its tail.", "The rest of the states lies in shells that aren't named, such as most elements' outer s, or in no orbital, as between the atoms. Most metals' empty p shells aren't projected on, so their neighbours' counts and shares take in part of that weight."], "caution": "The crystal's structure or ground state is in some doubt; see the notes after the results.", "structure": {"cell": {"a": 4.273, "b": 5.655, "c": 8.76}, "sites": [["V", "2a", 0, 0, 0], ["V", "2b", 0.5, 0, 0.2649], ["V", "4d", 0, 0.2422, 0.7405], ["V", "4e", 0.5, 0.2474, 0.5272], ["Ga", "2a", 0, 0, 0.478], ["Si", "2b", 0.5, 0, 0.7889]], "relaxed_in": "r²SCAN", "starting_structure": "a calculated one from the Alexandria database"}, "values": {"filled_shells": {"V 3d": {"electrons_per_atom": 4.0, "centre_eV": -1.71, "lower_mark_eV": -3.8, "upper_mark_eV": -0.5}, "Ga 4s": {"electrons_per_atom": 1.2, "centre_eV": -7.44, "lower_mark_eV": -8.5, "upper_mark_eV": -4.3}, "Ga 4p": {"electrons_per_atom": 2.7, "centre_eV": -3.05, "lower_mark_eV": -5.5, "upper_mark_eV": -1.0}, "Si 3p": {"electrons_per_atom": 3.2, "centre_eV": -3.76, "lower_mark_eV": -5.5, "upper_mark_eV": -1.6}}, "states_at_the_fermi_level_per_eV_per_atom": 0.49, "mean_states_per_eV_per_atom_in_ranges_from_the_fermi_level": {"−1.5 to 0 eV": 1.16, "−0.3 to 0 eV": 0.52, "0 to 0.3 eV": 0.64, "0 to 1.5 eV": 0.9}, "shares_at_the_fermi_level_percent": {"V 3d": 89, "Ga 4p": 3, "Si 3p": 2, "the rest": 5}, "states_at_the_fermi_level_per_eV_per_atom_of_its_element": {"V 3d": 0.58, "Ga 4s": 0.009, "Ga 4p": 0.13, "Si 3p": 0.081}}, "ground_state": {"method": "r²SCAN", "program": "our DFT code", "energy_above_hull_meV_per_atom": 49, "magnetic_order": "antiferromagnetic"}, "notes_on_the_results": {"notes": ["Within 1.5 eV of the Fermi level the density of states, per eV and atom and averaged over about 0.1 eV, is highest (1.84) at −1.40 eV. It stays above half of that from −1.68 to −0.48 eV, which reaches beyond those 1.5 eV. Within 1.5 eV of the Fermi level it is lowest (0.49) at the Fermi level.", "The remaining notes are on the crystal's structure and ground state.", "Another structure of this formula, one from the Materials Project in space group Pm-3, lies 22 meV per atom below the crystal.", "DFT often gives a metal weak moments that the real one lacks, so this one's may not be real."]}, "run_times": {"this_property": ["Our DFT code, r²SCAN single point with density of states (8 atoms, 8×8×8 k-mesh, 2,940-point k-mesh for the density of states, spin-polarised): 2.8 min on 16 vCPUs (AMD EPYC)."]}}